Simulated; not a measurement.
{"step": "Al(N(CH3)2)2* → Al(N(CH3)2)* + N(CH3)2*", "face": "NiAl(110)", "about": "Part of a network of reactions for the thermal atomic layer deposition of NiAl on itself. The slab was cut from the crystal at rev-vdW-DF2's lattice (a = 2.881 Å), and is 6.2 Å thick, with its lowest 50% of atoms held and Al and Ni outermost. In rev-vdW-DF2 it had the lowest surface energy of 8 endings of 5 low-index faces that aren't polar, each in its smallest cell, at chemical potentials midway between those of the film's equilibria with its two neighbouring solids. In rev-vdW-DF2's tests of this slab with Cl, CO and an adatom, a finer k-mesh than the energies' moved an energy of adsorption by up to 0.02 eV (1.2%), a wider cell (where the site was the same) by 0.01 eV (1.1%), and more held layers by 0.04 eV (2.9%), where the percentages are of those energies' mean size.", "method": "Plane-wave PAW DFT in our DFT code. rev-vdW-DF2 made the structures and vibrations, from starts that learned potentials proposed, and r²SCAN+rVV10, optB88-vdW and RPBE are single points on those structures. optB88-vdW is close kin to rev-vdW-DF2, so their agreement shows little, and RPBE has no dispersion, so it binds large fragments too weakly. A star marks what is adsorbed. Each fragment is alone in its cell on a clean face, where a film that grows is crowded and rough. Energies are electronic, with no zero-point energy unless they say so. The slab is Al32Ni32, with its lowest 32 atoms held, in a cell of 0.94 nm² by 25 Å, with a dipole correction. Its k-mesh is 2×2 shifted for structures and 3×3 for energies, which are extrapolated from a Gaussian smearing of 0.2 eV. Each energy had a search for lower electronic states. rev-vdW-DF2's also tested for a magnet, and the other methods have spin only where it found one. Wavenumbers are with the slab held still, so by the reduced mass the stretch of a bond to one of its atoms is too low, by up to about half where that atom is much the lighter. Reactants and products are each at their lowest found, and apart, from runs that aren't among those timed here. Atoms count as bonded within 1.22 times the sum of their covalent radii plus 0.1 Å, and hollows of different stacking aren't told apart.", "search": "The learned potential PET-MAD began 18 scans and 40 guesses with the bonds half made, and refined the lowest, which it also tried at 24 other places. Another learned potential climbed from 32 copies of the lowest tops. DFT tried 3 of the lowest paths, and a lower one may exist. Moves between sites and conformers are taken to be faster than the step. One calculator jumped between all these structures, which is the likely cause of any warning on its trajectory's energy.", "known_errors": ["Against 15 barriers of small molecules on Ru, Rh, Ir and NiAl, derived from measurements (three are those of functionals that match molecular beams, one of them RPBE), the mean absolute error was 0.41 eV (46% of the mean size) in rev-vdW-DF2, 0.50 (55%) in r²SCAN+rVV10, 0.35 (39%) in optB88-vdW and 0.16 (18%) in RPBE. On average rev-vdW-DF2 put the 7 from the gas 0.56 eV (77%) too low, the 5 splittings on the surface 0.29 eV (31%) too low and the 3 recombinations 0.28 eV (22%) too high. In rev-vdW-DF2, 29 differences between them of over 0.2 eV (0.87 on average) were 58% off, and 86% had the right sign. So rev-vdW-DF2 missed our pass mark (0.2 eV and 25%, with differences under 50% off and 85% right in sign). RPBE met it. Trends between faces are barely tested. No measured case had a halogen, a precursor or a large ligand, or was on Mo or a silicide.", "In all 26 whole reactions that were checked against tabulated enthalpies (of metal halides, carbonyls and RuO₄), all four methods put the way from the gaseous precursor to the film too far uphill, by a mean 1.6 to 1.9 eV a molecule (47% to 57% of the mean size). Their spread doesn't show this error, and how it's shared among the steps is unknown.", "A random 162 steps were searched again on PET-MAD alone, about three times as hard and from another seed. In rev-vdW-DF2 its top was over 0.1 eV lower (about 14% of a typical barrier) in 24, and that much higher in 11. Only 10 of the lower ones were converged saddles that lead to the products, and those were at most 0.5 eV lower.", "As a test of the program alone, VASP made r²SCAN+rVV10 single points on the same structures for 1099 steps of smaller fragments without spin. Its barriers differed from our DFT code's by a mean 0.004 eV (0.6% of their mean size), and by at most 0.03."], "outcome": "The top is a saddle that was converged on DFT's forces, with a negative curvature along its mode. DFT relaxations from its two sides gave the structures before and after it. Those could stop at 0.05 eV/Å, so either may be a shelf and no true minimum.", "top_above_the_reactants_eV": {"rev-vdW-DF2": 1.09, "r²SCAN+rVV10": 1.1, "optB88-vdW": 1.11, "RPBE": 0.93, "range": "0.18 eV, 17% of their mean size (0.02 eV without RPBE)"}, "reaction_energy_eV": {"rev-vdW-DF2": 0.81, "r²SCAN+rVV10": 0.84, "optB88-vdW": 0.83, "RPBE": 0.53, "range": "0.31 eV, 41% of their mean size (0.03 eV without RPBE)", "signs": "agree"}, "rates": {"about": "By transition-state theory, at kT/h over the highest in free energy of the top and the two sides, with no tunnelling, diffusion or count of equivalent paths. Where two fragments meet, a constant is per site, and is to be multiplied by both coverages. The adsorbate's atoms vibrate harmonically on a rigid slab, with imaginary modes and those under 50 cm⁻¹ raised to that, which understates the entropy of what is loosely bound.", "°C": [200, 300, 400], "forward": {"rev-vdW-DF2_zero_point_change_to_the_top_eV": -0.05, "rev-vdW-DF2_prefactor_over_the_top_at_300_°C_per_s": "3.9e+13", "log10_rate_constant_per_s": {"rev-vdW-DF2": [2.5, 4.5, 5.9], "r²SCAN+rVV10": [2.4, 4.4, 5.8], "optB88-vdW": [2.3, 4.3, 5.7], "RPBE": [4.3, 5.9, 7.1], "range": [2.0, 1.6, 1.4], "range_without_RPBE": [0.2, 0.2, 0.2]}}, "backward": {"rev-vdW-DF2_zero_point_change_to_the_top_eV": -0.01, "rev-vdW-DF2_prefactor_over_the_top_at_300_°C_per_s": "2.1e+12", "log10_rate_constant_per_s": {"rev-vdW-DF2": [9.5, 10.0, 10.3], "r²SCAN+rVV10": [9.7, 10.2, 10.5], "optB88-vdW": [9.4, 9.9, 10.3], "RPBE": [8.3, 9.0, 9.5], "range": [1.4, 1.2, 1.0], "range_without_RPBE": [0.3, 0.3, 0.2]}}}, "in_rev-vdW-DF2": {"apart": {"Al(N(CH3)2)2*": "Al to 2 Al and 2 Ni; N to 1 Al (×2)", "Al(N(CH3)2)*": "Al to 2 Al and 2 Ni", "N(CH3)2*": "N to 2 Al"}, "along_the_path": {"before": {"eV_against_the_top_on_the_structures_mesh": -1.11, "parting_Al1–N6_Å": 1.9, "bonded": "Al to 2 Al and 2 Ni; N to 1 Al (×2)"}, "top": {"eV_against_the_top_on_the_structures_mesh": 0.0, "parting_Al1–N6_Å": 2.89, "bonded": "Al to 2 Al and 2 Ni; N to 1 Al"}, "after": {"eV_against_the_top_on_the_structures_mesh": -0.12, "parting_Al1–N6_Å": 3.39, "bonded": "Al to 2 Al and 2 Ni; N to 1 Al and 1 Ni"}}, "at_the_top": {"bonds_to_the_slab_Å": {"Al1–Ni(s)": [2.35, 2.39], "Al1–Al(s)": [2.73, 2.76], "N6–Al(s)": [1.93]}, "own_bonds_Å": {"C2–N6": 1.47, "N6–C7": 1.46, "Al1–N15": 1.79, "C11–N15": 1.45, "N15–C16": 1.45}, "bader_charge_e": 0.15, "bader_charges_e": {"Al1": 1.63, "C2": 0.31, "N6": -1.31, "C7": 0.31, "C11": 0.35, "N15": -1.42, "C16": 0.35}, "work_function_eV": {"clean": 4.89, "with_it": 4.0}, "d_band_centre_of_the_bonded_atoms_when_clean_eV": -1.53, "largest_move_of_a_slab_atom_Å": 0.17, "wavenumbers_cm-1": "121i 39 53 66 96 117 130 145 167 178 212 239 243 249 253 275 283 329 376 489 648 906 974 1020 1055 1059 1075 1100 1113 1121 1158 1198 1259 1374 1392 1397 1401 1413 1418 1421 1426 1429 1444 1448 1467 2850 2855 2861 2872 2884 2894 2907 2919 2925 2939 2975 2977", "structure_Å": "Al1 0.00 0.00 1.76; C2 -3.20 1.71 2.68; H3 -2.92 1.09 3.56; H4 -3.92 1.13 2.07; H5 -3.72 2.61 3.06; N6 -2.01 2.07 1.90; C7 -1.13 2.85 2.77; H8 -1.58 3.83 3.02; H9 -0.93 2.30 3.71; H10 -0.15 3.04 2.30; C11 1.31 0.50 4.25; H12 0.89 1.13 5.07; H13 1.88 1.17 3.58; H14 2.02 -0.21 4.71; N15 0.26 -0.19 3.52; C16 -0.51 -1.10 4.35; H17 0.13 -1.86 4.82; H18 -1.04 -0.56 5.16; H19 -1.27 -1.62 3.74; Al(s) -1.76 1.31 0.15; Al(s) 1.71 -1.17 -0.07; Ni(s) 0.79 1.19 -0.15; Ni(s) -0.85 -1.09 -0.13"}}, "run_times": ["a search for a fragment's poses with the learned potential PET-MAD (83 atoms): 698 s on 16 vCPUs (AMD EPYC).", "a search for a step's saddles with the learned potential PET-MAD (83 atoms): 1,050 s on 16 vCPUs (AMD EPYC).", "rev-vdW-DF2 search for a saddle and its ends in our DFT code, with the learned potential PET-MAD choosing the steps (83 atoms): 628 s on 16 vCPUs (AMD EPYC).", "rev-vdW-DF2 relaxation of a slab in our DFT code (64 atoms): 23 s on 16 vCPUs (AMD EPYC).", "rev-vdW-DF2 single point on a slab in our DFT code, with a search for lower electronic states, 3 runs (64 to 83 atoms): 12 to 288 s each on 16 vCPUs (AMD EPYC).", "r²SCAN+rVV10 single point on a slab in our DFT code, with a search for lower electronic states, 2 runs (64 to 83 atoms): 68 to 177 s each on 16 vCPUs (AMD EPYC).", "optB88-vdW single point on a slab in our DFT code, with a search for lower electronic states, 2 runs (64 to 83 atoms): 25 to 52 s each on 16 vCPUs (AMD EPYC).", "RPBE single point on a slab in our DFT code, with a search for lower electronic states, 2 runs (64 to 83 atoms): 17 to 48 s each on 16 vCPUs (AMD EPYC).", "searches for saddles and their ends with a learned potential, and not DFT (83 atoms): 8 s on one shared H100.", "rev-vdW-DF2 force constants of an adsorbate by finite differences in our DFT code, 4 runs (83 atoms): 344 to 511 s each on 16 vCPUs (AMD EPYC)."]}